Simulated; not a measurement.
{"formula": "TiW3(PO4)6", "space_group": "P1", "property": "relaxed structure and formation energy", "method": {"name": "r²SCAN+U (U = 1.4 eV on Ti and 3 eV on W)", "program": "dft", "known_error": "On oxides and halides with a U in our tests, it missed measured formation enthalpies by 0.03 eV per atom and volumes by 1% on average. Its competing phases and elements may have used one too. Put on one zero, their energies agreed within 0.13 meV per atom in nine of ten, but about one magnetic run in fifty ended in another state."}, "notes": ["DFT took every step of the relaxation. No distortion of lower symmetry was looked for, except any that an order of spins or orbitals brings, so the crystal may be unstable against one.", "The values with spin–orbit coupling rest on a further run, with no atom moved and the spins started along c. All the others leave it out.", "The hull is built from a list of measured and predicted phases of these elements, in the same method. Most of those were relaxed by a learned potential and then loosely by DFT, which in a few left the potential's cell as it was.", "The energies of the metals with a U, and of O₂, F₂ and Cl₂, each have a shift that is fitted to measured formation enthalpies.", "A label such as W1 counts that element's sites, in the structure's order.", "The formation energy is relative to Ti's fitted energy, W's fitted energy, black P (measured enthalpies usually start from red P or else from white P, which lies higher) and O₂'s fitted energy.", "Its gap is called direct or indirect in the zone of the magnetic cell, which is twice as large as the crystal's primitive cell and folds its bands.", "The formation energy isn't corrected for spin–orbit coupling.", "The gap in r²SCAN+U may be too narrow, but a U on Mo or W can also open a gap in a crystal that is really a metal.", "The magnetic orders were compared without spin–orbit coupling, which is strong on W, and can change which is lowest.", "r²SCAN+U can choose the wrong magnetic order, or give one to a crystal that really has none.", "With a U, an order of the d orbitals can distort a crystal far more than it really does."], "caution": "Some of these results are doubtful; see the notes after them.", "structure": {"cell": {"a": 8.54, "b": 8.574, "c": 8.857, "alpha": 118.51, "beta": 90.44, "gamma": 119.69}, "sites": [["Ti", "1a", 0, 0, 0], ["W", "1a", 0.2128, 0.4219, 0.6447], ["W", "1a", 0.5074, 0.0092, 0.5087], ["W", "1a", 0.7188, 0.4277, 0.151], ["P", "1a", 0.1104, 0.4896, 0.3178], ["P", "1a", 0.3202, 0.2093, 0.8232], ["P", "1a", 0.3946, 0.2199, 0.3257], ["P", "1a", 0.6117, 0.933, 0.832], ["P", "1a", 0.8344, 0.9327, 0.328], ["P", "1a", 0.89, 0.5033, 0.8224], ["O", "1a", 0.0148, 0.1061, 0.4963], ["O", "1a", 0.0511, 0.4642, 0.7788], ["O", "1a", 0.0571, 0.2874, 0.1406], ["O", "1a", 0.102, 0.4579, 0.4744], ["O", "1a", 0.1364, 0.0815, 0.8496], ["O", "1a", 0.2381, 0.1082, 0.1578], ["O", "1a", 0.2975, 0.6806, 0.3525], ["O", "1a", 0.3309, 0.3863, 0.8093], ["O", "1a", 0.3398, 0.0552, 0.6567], ["O", "1a", 0.3646, 0.3676, 0.4957], ["O", "1a", 0.3937, 0.054, 0.3478], ["O", "1a", 0.417, 0.7343, 0.7857], ["O", "1a", 0.4916, 0.3317, 0.9926], ["O", "1a", 0.5854, 0.3718, 0.3185], ["O", "1a", 0.6169, 0.9782, 0.6843], ["O", "1a", 0.644, 0.1241, 0.0131], ["O", "1a", 0.675, 0.9641, 0.3637], ["O", "1a", 0.7129, 0.336, 0.6593], ["O", "1a", 0.7647, 0.8946, 0.8492], ["O", "1a", 0.7731, 0.717, 0.2995], ["O", "1a", 0.8615, 0.4917, 0.9874], ["O", "1a", 0.8728, 0.934, 0.1619], ["O", "1a", 0.9472, 0.5214, 0.297], ["O", "1a", 0.9643, 0.7245, 0.8633]], "relaxed_in": "r²SCAN+U (U = 1.4 eV on Ti and 3 eV on W)", "before_relaxation": {"source": "a calculated one from the Materials Project", "space_group": "R3", "cell": {"a": 8.78, "c": 22.039}, "sites": [["Ti", "3a", 0, 0, 0], ["W", "3a", 0, 0, 0.2162], ["W", "3a", 0, 0, 0.5013], ["W", "3a", 0, 0, 0.7165], ["P", "9b", 0.0008, 0.2829, 0.1075], ["P", "9b", 0.0039, 0.7128, 0.609], ["O", "9b", 0.0248, 0.1928, 0.0524], ["O", "9b", 0.0259, 0.8296, 0.2688], ["O", "9b", 0.0278, 0.8226, 0.5524], ["O", "9b", 0.0301, 0.1988, 0.7688], ["O", "9b", 0.1581, 0.6939, 0.3328], ["O", "9b", 0.1594, 0.4653, 0.8332], ["O", "9b", 0.1618, 0.4655, 0.1146], ["O", "9b", 0.1662, 0.6939, 0.6173]]}}, "values": {"formation_energy_eV_per_atom": -2.453, "energy_above_hull_meV_per_atom": 5, "band_gap_eV": 1.42, "gap_is_direct": true, "least_direct_gap_eV": 1.42, "density_g_per_cm3": 4.14, "volume_Å3_per_atom": 13.8, "magnetic_order": "antiferromagnetic", "kind_of_order_is_decided_in_this_method": true, "net_moment_μB_per_formula_unit": 0.0, "band_gap_with_spin_orbit_eV": 1.38, "dimensions_of_bonding": 3, "is_polar": true, "nearest_neighbours_Å": {"P–O": 1.5, "W–O": 1.88, "Ti–O": 1.91}, "neighbours": {"Ti": "6 O at 1.91 to 1.95 Å [TiO₆ octahedron]", "W1 and W3": "6 O at 1.88 to 2.00 Å [WO₆ octahedron, angles 86 to 94°]", "W2": "6 O at 1.99 to 2.07 Å [WO₆ octahedron]", "P1, P2, P3, P4, P5 and P6": "4 O at 1.50 to 1.58 Å", "O1, O2, O4, O7, O8, O9, O10, O11, O12, O13, O14, O15, O16, O17, O18, O20, O21 and O23": "1 P at 1.50 to 1.58 Å and 1 W at 1.88 to 2.07 Å (P–O–W 140 to 164°)", "O3, O5, O6, O19, O22 and O24": "1 P at 1.50 to 1.52 Å and 1 Ti at 1.91 to 1.95 Å (P–O–Ti 146 to 163°)"}, "lowest_mixture_of_other_formulas": [{"formula": "WO(PO4)", "space_group": "P2_12_12_1", "share_of_atoms": 0.412, "formation_energy_eV_per_atom": -2.329, "structure_is_from": "the Materials Project"}, {"formula": "TiP2O7", "space_group": "P2_1/c", "share_of_atoms": 0.294, "formation_energy_eV_per_atom": -2.761, "structure_is_by_analogy": true}, {"formula": "WP2O7", "space_group": "P2_1", "share_of_atoms": 0.294, "formation_energy_eV_per_atom": -2.334, "structure_is_from": "the Materials Project"}], "energy_above_that_mixture_meV_per_atom": 5}, "notes_on_the_results": {"notes": ["The crystal's relaxation began in space group R3 with 34 atoms in the primitive cell, and didn't keep that symmetry.", "Through its 6 O, Ti shares corners with 6 P. Through its 6 O, each W shares corners with 6 P. Through its 4 O, each P shares corners with 1 Ti and 3 W.", "Started from a learned potential's guess instead, DFT relaxes the crystal into another form, which isn't clearly lower.", "No other structure of this formula was found to lie lower.", "Occupations of the d shells' natural orbitals, out of 1 for each spin, with U = 1.4 eV on Ti and 3 eV on W: Ti, 0.27, 0.26, 0.17 × 2, 0.16 in both spins; W1, majority 0.97, 0.36, 0.33, 0.29, 0.28 and minority 0.34, 0.33, 0.25 × 2, 0.19; W2, majority 0.97 × 2, 0.32, 0.28, 0.22 and minority 0.29, 0.27, 0.17, 0.13 × 2; W3, majority 0.97, 0.36, 0.33, 0.29 × 2 and minority 0.34, 0.32, 0.25 × 2, 0.19.", "The electrons with a U may settle in several states, and this is the lowest that a search found in this cell. The orbitals with a U have less symmetry than the starting structure, and the atoms were free to follow."]}, "run_times": {"relaxation_and_ground_state": ["The learned potential PET-MAD, first guess at the structure, which DFT may not use (34 atoms): 18 s on 4 vCPUs (AMD EPYC).", "r²SCAN+U single point, 72 runs: from 12 s (34 atoms, 3×3×3 k-mesh, spin-polarised, light settings) to 5.6 min (68 atoms, 60 k-points, spin-polarised) on 16 vCPUs, summing to 69 min.", "r²SCAN+U single point, 2 runs (34 atoms, 16 k-points, spin-polarised, light settings): 22 to 23 s each on 4 vCPUs (AMD EPYC).", "r²SCAN+U search for the lowest filling of the orbitals, 4 runs (34 atoms, spin-polarised, light settings): from 27 s to 14 min (both of those: 9 k-points) on 4 vCPUs (AMD EPYC), summing to 31 min.", "r²SCAN+U search for the lowest filling of the orbitals (68 atoms, 4 k-points, spin-polarised, light settings): 65 s on 16 vCPUs (AMD EPYC).", "r²SCAN+U relaxation, 4 runs (34 atoms, spin-polarised): from 91 s (50 k-points, 11 steps) to 2.5 min (3×3×3 k-mesh, 11 steps) on 16 vCPUs (AMD EPYC), summing to 8.2 min.", "r²SCAN+U single point (34 atoms, 25 k-points, spin-polarised): 24 s on 16 vCPUs (AMD EPYC).", "r²SCAN+U single point (34 atoms, 3×3×3 k-mesh, light settings): 38 s on 4 vCPUs (AMD EPYC).", "r²SCAN+U single point with band energies, 4 runs (68 atoms, spin-polarised): from 75 s (12 k-points, bands at 12 k-points) to 9.6 min (60 k-points, bands at 96 k-points) on 16 vCPUs (AMD EPYC), summing to 22 min.", "r²SCAN+U+SOC single point with band energies (68 atoms, 12 k-points, bands at 12 k-points): 22 min on 32 vCPUs (AMD EPYC).", "Together these used 41 vCPU-hours."]}}